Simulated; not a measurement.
{"formula": "Y0.625Gd0.375TiO3", "space_group": "Pnma", "property": "random alloy", "of": {"alloy": "Y1-xGdxTiO3", "x": 0.375}, "method": {"name": "r²SCAN+U (U = 1.4 eV on Ti) on a special quasirandom cell of 80 atoms, at 0 K and without the entropy of mixing; the gap is HSE06's without spin–orbit coupling, from that cell's highest filled level to its lowest empty one", "program": "The DFT code, and icet 4.0 for the arrangement", "known_error": "In our tests on seven magnetic oxides of Ti or V, HSE06's gap was 0.9 to 2.2 eV wider than the measured one."}, "notes": ["The gap is that of one small arrangement, whose outermost levels may lie on a few atoms, so it can differ in a larger cell.", "HSE06 can hold up the moments of an open d shell, and open a false gap in a compound that is really a metal, or make a real gap far too wide.", "r²SCAN+U can choose the wrong magnetic order for an end member, or give one to a crystal that really has none.", "The distances are means over each shared site's 8 nearest atoms."], "caution": "Some of these results are doubtful; see the notes after them.", "structure": {"cell": {"a": 5.737, "b": 7.628, "c": 5.352}, "sites": [[{"Y": 0.625, "Gd": 0.375}, "4c", 0.0744, 0.25, 0.477], ["Ti", "4a", 0, 0, 0], ["O", "4c", 0.4586, 0.25, 0.6216], ["O", "8d", 0.1905, 0.5573, 0.6912]], "relaxed_in": "r²SCAN+U", "starting_structure": "one between the relaxed YTiO3 and GdTiO3, both begun in the structure of YTiO3, which is a measured one from the Crystallography Open Database"}, "values": {"band_gap_eV": 2.12, "mixing_energy_meV_per_atom": 0.6, "interaction_parameter_eV_per_shared_site": 0.012, "formation_energy_eV_per_atom": -3.577, "net_spin_moment_μB_per_atom": 0.32, "mean_sizes_of_spin_moments_in_atomic_spheres_μB": {"Gd": 6.82, "Ti": 0.68}, "density_g_per_cm3": 5.97, "volume_Å3_per_atom": 11.71, "volume_above_vegards_law_percent": 0.0, "mean_nearest_neighbour_distances_Å": {"Y–O": 2.44, "Gd–O": 2.46}}, "ground_state": {"method": "r²SCAN+U", "program": "dft", "energy_above_hull_meV_per_atom": 1}, "notes_on_the_results": {"notes": ["The cell's spins were started in the ferrimagnetic order that was found for GdTiO3, but any on Y as they lie in YTiO3, with its ions' orbitals filled as in the end members. No other start was tried, so a lower state may exist, and a real alloy's spins may be disordered. The mixing energy is taken from each end member's own lowest state, which for YTiO3 is ferromagnetic.", "Of its spins, 16 of the 16 on Ti ended against the net moment, and none had turned over.", "A U can give moments to a compound with one d electron that really has none, as it does the metal SrVO₃, and VO₂, whose ions really pair. An end member here has similarly small moments, so the alloy's values may share that doubt.", "The structure is the supercell's average, in YTiO3's symmetry, and the atoms lie up to 0.04 Å from its sites. A learned potential took the relaxation's first steps, and DFT finished it.", "The formation energy is relative to hcp Y (ferromagnetic in r²SCAN, unlike the real metal; the moments lower that metal by about 40 meV per Y atom), ferromagnetic hcp Gd, Ti's fitted energy and O₂'s fitted energy."]}, "run_times": {"this_property": ["r²SCAN+U single point, 13 runs (spin-polarised): from 8 s (20 atoms, 36 k-points) to 36 s (20 atoms, 180 k-points) on 16 vCPUs, summing to 4.3 min.", "r²SCAN+U single point, 18 runs: from 7 s (20 atoms, 24 k-points, spin-polarised, light settings) to 7.1 min (40 atoms, 100 k-points, spin-polarised) on 4 vCPUs, summing to 15 min.", "r²SCAN+U search for the lowest filling of the orbitals, 4 runs (20 atoms, 18 k-points, spin-polarised, light settings): 13 s to 2.2 min each on 4 vCPUs, summing to 4.0 min.", "r²SCAN+U relaxation (20 atoms, 90 k-points, spin-polarised, 8 steps): 5 s on one H100 GPU.", "r²SCAN+U single point with band energies, 2 runs (20 atoms, 200 k-points, spin-polarised): 33 s (bands at 15 k-points) and 73 s (bands at 72 k-points) on 4 vCPUs.", "r²SCAN+U single point with band energies (20 atoms, 200 k-points, bands at 10 k-points, spin-polarised): 16 s on 16 vCPUs (Intel Xeon).", "The learned potential PET-OMat, first guess at the structure, which DFT may not use (20 atoms): 11 s on 4 vCPUs (AMD EPYC).", "r²SCAN+U single point, 26 runs (20 atoms, spin-polarised): from 13 s to 34 s (both of those: 36 k-points, light settings) on 4 vCPUs, summing to 9.7 min.", "r²SCAN+U single point, 20 runs (spin-polarised): from 9 s (20 atoms, 36 k-points, light settings) to 4.8 min (80 atoms, 48 k-points) on 16 vCPUs (AMD EPYC), summing to 9.2 min.", "r²SCAN+U relaxation, 3 runs (spin-polarised): from 14 s (20 atoms, 36 k-points, 6 steps) to 6.2 min (80 atoms, 3×3×3 k-mesh, 6 steps) on 16 vCPUs (AMD EPYC), summing to 6.9 min.", "r²SCAN+U single point with band energies, 5 runs (spin-polarised): from 14 s (20 atoms, 180 k-points, bands at 10 k-points) to 9.9 min (80 atoms, 48 k-points, bands at 36 k-points) on 16 vCPUs, summing to 17 min.", "The learned potential PET-OMat, relaxations of the shaken end members, with the choice of their supercell (80 atoms): 48 s on 4 vCPUs (AMD EPYC).", "icet and the learned potential PET-OMat, search for a special quasirandom structure, and its relaxation to start DFT from (80 atoms): 42 s on 4 vCPUs (AMD EPYC).", "HSE06 single point with band energies (80 atoms, 8 k-points, bands at 2 k-points, spin-polarised): 7.1 min on 32 vCPUs (Intel Xeon).", "Together these used 16 vCPU-hours and 5 s of an H100.", "Its runs, timed or not, include those on its pure end members."]}}